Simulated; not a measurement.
{"formula": "SrSnO3", "space_group": "I4/mcm", "property": "effective masses", "method": {"name": "r²SCAN without spin–orbit coupling or phonons, as the bare bands' conductivity masses, averaged over each edge's carriers at 300 K", "program": "The DFT code and BoltzTraP2 26.3.1", "known_error": "In our tests against HSE06 with spin–orbit coupling, r²SCAN's mean masses were 8% off for the electrons of 12 semiconductors and 13% off for the holes of nine, which were mostly too light."}, "notes": ["A carrier's mass is the harmonic mean over directions.", "The distance to the next band is the least at one k-point, among the states within 0.1 eV of the edge.", "Coordinates of k are in the reciprocal axes of the conventional cell.", "The remaining notes are on the crystal's structure and ground state.", "A real form can lie above another if it is made at high pressure or temperature. DFT can also misrank two forms, as r²SCAN puts rutile above anatase, and hcp Co above bcc.", "The gap in r²SCAN is typically 20 to 30% too narrow, by our tests."], "caution": "Some of these results are doubtful; see the notes after them.", "structure": {"cell": {"a": 5.675, "c": 8.225}, "sites": [["Sr", "4b", 0, 0.5, 0.25], ["Sn", "4c", 0, 0, 0], ["O", "4a", 0, 0, 0.25], ["O", "8h", 0.1978, 0.6978, 0]], "relaxed_in": "r²SCAN", "starting_structure": "a calculated one from the Materials Project"}, "values": {"electron_mass_mₑ": 0.31, "electron_masses_by_direction_mₑ": {"in the ab plane": 0.32, "along c": 0.28}, "electron_density_of_states_mass_mₑ": 0.3, "effective_density_of_conduction_states_at_300_K_per_cm3": 4.2e+18, "conduction_bottom_at": "Γ", "distance_to_the_next_conduction_band_eV": 3.49, "hole_mass_mₑ": 2.1, "hole_masses_by_direction_mₑ": {"in the ab plane": 3.2, "along c": 1.3}, "hole_density_of_states_mass_mₑ": 8.8, "effective_density_of_valence_states_at_300_K_per_cm3": 6.5e+20, "valence_top_at": "near k = (0.29, 0.29, 0)", "distance_to_the_next_valence_band_eV": 0.0}, "ground_state": {"method": "r²SCAN", "program": "dft", "energy_above_hull_meV_per_atom": 7, "magnetic_order": "none"}, "notes_on_the_results": {"notes": ["HSE06 puts the valence top at zone-boundary point k = (0, 0, 1), so the holes' masses may differ from these.", "The remaining notes are on the crystal's structure and ground state.", "The crystal lies 7 meV per atom above another structure of this formula, a measured one (COD 9014162) in space group Pnma."]}, "run_times": {"this_property": ["r²SCAN single point with band energies, 3 runs (10 atoms, 75 k-points): from 2 s (bands at 1 k-point) to 6 s (bands at 51 k-points) on 4 vCPUs (AMD EPYC), summing to 13 s.", "r²SCAN single point with band energies, 4 runs (10 atoms, 75 k-points): from 8 s (bands at 251 k-points) to 12 s (bands at 320 k-points) on 16 vCPUs, summing to 40 s.", "BoltzTraP2, band interpolation and Boltzmann transport (10 atoms, 5 bands, 583 irreducible k-points): 21 s on 4 vCPUs (Intel Xeon).", "Together these used 13 vCPU-minutes."]}}